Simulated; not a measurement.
{"formula": "Ga2AsP", "space_group": "R3m", "property": "point defect", "of": {"defect": "P vacancy"}, "method": {"name": "DD-RSH-CAM supercell at one k-point, with the atoms held where r²SCAN left them after a search in PBEsol, and corrected for its size", "program": "VASP 6.6.1, with our DFT code for the band gap and the permittivities, and pydefect 0.10.1 for the correction", "known_error": "Seven anion vacancies' levels were 0.2 eV from measured ones on average."}, "notes": ["Charges from +3 to −3 were calculated, in a supercell of 48 atoms whose images lie 10.4 Å apart. There, at one mean-value k-point, away from Γ, VASP relaxed 21 defect structures with PBEsol, and then, with r²SCAN, the best at each charge that the defect held. A relaxation stops, often at its first step in the second functional, once it is predicted to gain under 4 meV more in the first or 8 meV in the second, and that gain is counted. One that runs out of steps may have up to 50 meV left. The size correction (after Kumagai and Oba) uses a static permittivity of 12.3 to 12.4 by axis.", "The remaining notes are on the crystal's structure and ground state.", "The gap in r²SCAN is typically 20 to 30% too narrow, by our tests."], "caution": "Some of these results are doubtful; see the notes after them.", "values": {"host_band_gap_eV": 1.92, "stable_charges": [1, 0, -1, -3], "further_charges_may_be_stable": true, "transition_levels": [{"charges": "+1/0", "above_valence_band_eV": 0.74, "below_conduction_band_eV": 1.18}, {"charges": "0/-1", "above_valence_band_eV": 0.87, "below_conduction_band_eV": 1.05}, {"charges": "-1/-3", "above_valence_band_eV": 1.31, "below_conduction_band_eV": 0.61}]}, "structure": {"cell": {"a": 3.93, "c": 19.261}, "sites": [["Ga", "3a", 0, 0, 0], ["Ga", "3a", 0, 0, 0.4952], ["As", "3a", 0, 0, 0.6224], ["P", "3a", 0, 0, 0.1226]], "relaxed_in": "r²SCAN", "starting_structure": "a calculated one from the Materials Project"}, "ground_state": {"method": "r²SCAN", "program": "our DFT code", "energy_above_hull_meV_per_atom": 10, "magnetic_order": "none"}, "notes_on_the_results": {"notes": ["VASP then ran DD-RSH-CAM on five of the defect's structures and on the perfect cell, with the atoms held. Those are the states that were stable in r²SCAN or might become so, and the hybrid hasn't tested any other charge. The valence-band top is the perfect cell's highest level, moved by r²SCAN's step from its k-point to the true top, and the gap of 1.9 eV is DD-RSH-CAM's by our DFT code. DD-RSH-CAM's share of exact exchange falls from 100% at short range to 10% at long range, which is the inverse of the crystal's electronic permittivity, and is half way between at 0.4 Å.", "As the Fermi level rises through the gap, the defect's charge goes from +1 to 0, then −1, then −3. (+1/0) lies 0.74 eV above the valence-band top and 1.18 eV below the conduction-band bottom. (0/−1) lies 0.87 eV above the valence-band top and 1.05 eV below the conduction-band bottom. (−1/−3) lies 1.31 eV above the valence-band top and 0.61 eV below the conduction-band bottom. It takes more than one electron at once, but there the charge −2 lies 0.07 eV higher, so near that a negative U isn't shown.", "Counting from the valence-band top, the study from r²SCAN's energies, in HSE06's gap of 1.9 eV, has (+1/0) at 0.61 eV; (0/−1) at 0.70 eV; (−1/−3) at 1.06 eV. That puts (+1/0) 1.25 eV, (0/−1) 1.16 eV and (−1/−3) 0.80 eV below HSE06's conduction-band bottom.", "At a charge of +1, its 4 nearest Ga (at first 2.36 to 2.39 Å away) move by up to 0.4 Å outwards and 0.5 Å inwards. At a charge of 0, with one unpaired electron and 49% of the atoms' spin on two Ga, its 4 nearest Ga (at first 2.36 to 2.39 Å away) move by up to 0.3 Å outwards and 0.8 Å inwards. At a charge of −1, one Ga atom nearby moves 1.1 Å towards the site, and then has 3 As at 2.61 to 2.80 Å and 2 Ga at 2.67 Å. At a charge of −3, one Ga atom nearby moves 2.0 Å, into the empty site, and then has 3 Ga at 2.45 Å.", "At a charge of −3 it has in effect become Ga on P's site beside a vacancy of Ga. No barrier to that change was calculated, so a plain vacancy may persist, with other levels. Only the nearest neighbours are listed, so longer bonds may be left out.", "The charge 0 is stable by only 0.07 eV, which is within this method's error, so it may not be stable at all.", "The remaining notes are on the crystal's structure and ground state.", "Another structure of this formula, one from Alexandria in space group I-42d, lies 6 meV per atom below the crystal."]}, "run_times": {"this_property": ["Our DFT code, r²SCAN DFPT permittivity and Born charges with their ground state (4 atoms, 256 k-points, 864-point k-mesh for the density and further k-points of its own for the field's response): 62 s on 4 vCPUs (AMD EPYC).", "Our DFT code, RPA@r²SCAN dielectric matrix at one q-point with its ground state (4 atoms, 4 k-points, 771 empty bands, 150 eV screening cutoff): 8 s on 4 vCPUs (AMD EPYC).", "Our DFT code, DD-RSH-CAM single point (4 atoms, 196 k-points): 28 s on 16 vCPUs (Intel Xeon).", "Our DFT code, DD-RSH-CAM's screened stand-in single point with band energies (4 atoms, 196 k-points, bands at 1 k-point): 35 s on 16 vCPUs (Intel Xeon).", "Our DFT code, r²SCAN single point (4 atoms, 108 k-points): 2 s on 4 vCPUs (AMD EPYC 9R45).", "Our DFT code, HSE06 single point with band energies (4 atoms, 196 k-points, bands at 1 k-point): 16 s on 16 vCPUs (AMD EPYC).", "Our DFT code, r²SCAN single point with band energies (4 atoms, 256 k-points, bands at 4 k-points): 5 s on 4 vCPUs (Intel Xeon 6975P-C).", "Our DFT code, r²SCAN DFPT Γ-point phonons, permittivity and Born charges with their ground state (4 atoms, 256 k-points, 864-point k-mesh for the density and further k-points of its own for the field's response): 1.8 min on 4 vCPUs (AMD EPYC).", "pydefect, finite-size charge corrections, 26 runs: 1 to 3 s each on 4 vCPUs, summing to 50 s.", "Its runs, timed or not, include those on the perfect crystal, and the semilocal search for the defect's structures."]}}